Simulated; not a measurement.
{"material": "amorphous Si₃₀Ge₁₉S₃₇Te₁₄", "family": "infrared chalcogenide glasses", "design": {"base": "S", "second": "Ge", "second_percent": 19, "third": "Si", "third_percent": 30, "fourth": "Te", "fourth_percent": 14}, "nominal_atomic_percent": {"Ge": 19.0, "S": 37.0, "Si": 30.0, "Te": 14.0}, "method": "One cell of this glass, which learned potentials quenched from the melt and DFT then relaxed. One cell's values scatter about the glass's. The melts were cooled under a load, which was chosen to bring six trial glasses near their measured densities. So fast a quench leaves more disorder than a real glass has, and the composition may really crystallise or unmix. VASP then calculated the cells in r²SCAN+rVV10 at one k-point, without spin. A learned potential proposes how the ions follow a strain or a field, and directions in which it slides are pinned. That can leave one cell's modulus a fifth too high. The moduli are Voigt's averages, an upper bound. Neighbours are counted within 0.4 Å of the sum of their covalent radii but not across four-membered rings, and their means are over the atoms. The mean bond length averages each kind of bond's median. The formation energy is from the elements' crystals and molecules, with no correction. The electrons' responses are plain r²SCAN's. The spectrum is of independent electrons on a finer mesh, with the empty bands raised by HSE06's shift. Tauc's line is fitted where α is 100,000 to 400,000 per cm. The index is at 1550 nm, from that spectrum alone. The index leaves out the defects' absorption, below the Tauc gap or under 0.25 eV in r²SCAN. A nearly gapless cell's index can be a fifth from the others'.", "check_against_measurements": {"summary": "Against measurements on chalcogenide films and glasses, this method's mean error, and its root-mean-square error in a change, were: density 3% low and 4% (32 cases, and 1 with no value); Young's modulus 14% low and 20% (32 cases); index 7% high and 11% (18 cases); dielectric constant κ 4% high and 24% (8 cases, and 2 with no value); Tauc gap 22% low and 29% (27 cases). Over amorphous materials of all sorts, they were 1% high and 2% for 50 bond lengths, and 1% high and 13% for 53 coordination numbers. Between like materials the Tauc gap did no better than predicting no change. There were too few cases to judge dielectric constant κ. No formation energy or thermal conductivity was compared.", "properties": {"density": {"bar": "met", "least_change_taken_as_resolved": "10%"}, "Young's modulus": {"bar": "missed, with an error in a change of 20%, against a bar of 13% and 44% for predicting no change", "least_change_taken_as_resolved": "22%"}, "refractive index": {"bar": "missed, with an error in a change of 11%, against a bar of 3.5% and 22% for predicting no change", "least_change_taken_as_resolved": "13%"}, "mean bond length": {"bar": "missed, with an error in a change of 2.7% among films, against a bar of 2% and 22% for predicting no change", "least_change_taken_as_resolved": "4%"}, "mean coordination number": {"bar": "missed, with an error in a change of 13% (15% among films), against a bar of 10% and 69% for predicting no change", "least_change_taken_as_resolved": "17%"}}, "failed": {"Tauc gap, between like materials": "an error in a change of 29%, against a bar of 9% and 24% for predicting no change"}}, "atoms_in_the_cell": {"Ge": 19, "S": 37, "Si": 30, "Te": 14}, "density_g_per_cm3": 3.143, "youngs_modulus_gpa": 22.953, "mean_coordination": 2.98, "mean_bond_length_angstrom": 2.332, "formation_energy_ev_per_atom": -0.26, "bulk_modulus_gpa": 15.907, "shear_modulus_gpa": 9.112, "failures": [], "structure_from_the_learned_potential": {"cubic_cell_side_angstrom": 14.02, "positions_angstrom": {"Ge": [[8.134, 9.162, 0.978], [3.852, 3.762, 10.423], [12.614, 4.972, 0.538], [2.003, 11.669, 1.472], [13.07, 3.158, 11.112], [1.951, 1.255, 3.57], [11.816, 9.445, 4.205], [2.532, 9.199, 1.543], [0.127, 12.037, 3.177], [6.278, 13.54, 13.779], [0.964, 8.074, 13.921], [1.004, 13.466, 4.928], [11.878, 8.491, 1.956], [1.24, 11.615, 13.14], [4.557, 1.028, 10.36], [2.06, 7.055, 11.902], [1.173, 2.521, 7.491], [13.957, 0.946, 10.641], [4.152, 7.911, 10.766]], "S": [[10.541, 11.36, 3.999], [12.397, 10.467, 0.942], [11.04, 0.859, 0.423], [8.49, 0.441, 2.294], [11.076, 7.932, 5.717], [7.824, 0.928, 12.767], [9.181, 13.79, 9.195], [4.373, 1.136, 6.294], [6.154, 3.662, 5.301], [6.7, 8.747, 9.23], [6.162, 7.31, 2.118], [8.113, 8.735, 4.182], [4.879, 6.907, 5.26], [5.884, 5.13, 12.965], [0.209, 1.664, 2.132], [7.121, 5.25, 9.855], [8.068, 6.592, 6.801], [12.504, 13.878, 9.346], [0.644, 6.568, 3.467], [9.307, 10.955, 13.856], [7.415, 8.425, 12.733], [9.77, 7.639, 9.556], [9.332, 10.893, 10.532], [8.975, 10.238, 7.177], [4.8, 10.668, 13.306], [3.243, 6.024, 1.14], [10.422, 2.283, 7.542], [4.841, 9.992, 4.307], [13.366, 10.56, 8.244], [6.947, 2.261, 8.389], [10.008, 5.902, 2.642], [11.005, 2.687, 3.402], [4.411, 2.904, 0.92], [8.926, 3.563, 0.553], [7.898, 0.478, 5.822], [4.06, 0.163, 12.595], [12.487, 10.326, 11.483]], "Si": [[6.383, 1.846, 6.391], [8.643, 1.154, 7.718], [4.432, 7.815, 0.934], [0.239, 3.762, 13.116], [5.191, 8.6, 12.834], [1.61, 8.492, 3.647], [13.661, 6.911, 1.573], [4.128, 3.25, 5.895], [10.815, 1.155, 9.357], [5.266, 5.685, 10.937], [7.847, 6.969, 8.904], [10.634, 0.722, 2.518], [10.642, 4.049, 1.758], [10.004, 7.399, 1.011], [3.45, 8.531, 5.141], [0.094, 9.847, 10.159], [6.03, 8.241, 4.039], [11.907, 13.0, 3.676], [3.264, 1.293, 0.184], [8.081, 10.52, 12.244], [2.22, 4.638, 12.08], [0.909, 10.328, 6.781], [3.946, 4.63, 13.697], [8.96, 1.427, 0.436], [0.086, 10.057, 4.572], [0.933, 1.717, 0.122], [13.576, 9.932, 13.298], [8.729, 9.463, 9.141], [6.161, 11.828, 12.052], [9.034, 8.376, 6.091]], "Te": [[13.756, 13.756, 12.98], [2.055, 0.517, 9.252], [12.698, 0.112, 5.812], [2.456, 3.749, 4.136], [5.597, 12.426, 9.693], [3.711, 13.697, 2.169], [13.413, 4.074, 8.745], [3.085, 4.476, 7.903], [10.552, 2.653, 11.333], [2.535, 8.521, 7.473], [2.279, 10.949, 10.868], [11.184, 6.48, 12.961], [0.22, 7.338, 10.052], [2.611, 12.172, 6.476]]}}, "structure_relaxed_by_dft": {"cubic_cell_side_angstrom": 14.001, "positions_angstrom": {"Ge": [[8.154, 9.271, 1.044], [3.809, 3.736, 10.472], [12.594, 4.968, 0.521], [1.993, 11.634, 1.466], [13.074, 3.198, 11.039], [1.964, 1.252, 3.554], [11.832, 9.407, 4.181], [2.535, 9.191, 1.547], [0.149, 12.05, 3.177], [6.225, 13.514, 13.728], [0.96, 8.104, 13.891], [1.008, 13.502, 4.962], [11.848, 8.485, 1.92], [1.265, 11.674, 13.114], [4.615, 1.006, 10.34], [2.08, 7.108, 11.913], [1.214, 2.588, 7.419], [13.943, 0.965, 10.606], [4.146, 7.973, 10.721]], "S": [[10.513, 11.297, 3.943], [12.373, 10.513, 0.956], [10.974, 0.832, 0.399], [8.447, 0.496, 2.324], [11.118, 7.885, 5.705], [7.749, 0.994, 12.767], [9.092, 13.769, 9.331], [4.342, 1.138, 6.362], [6.19, 3.555, 5.236], [6.671, 8.701, 9.176], [6.221, 7.365, 2.027], [8.157, 8.609, 4.167], [4.891, 6.848, 5.163], [5.862, 5.23, 12.976], [0.22, 1.766, 2.143], [6.962, 5.215, 9.795], [8.095, 6.504, 6.796], [12.455, 13.793, 9.414], [0.604, 6.583, 3.447], [9.252, 11.084, 13.819], [7.401, 8.45, 12.769], [9.712, 7.538, 9.593], [9.322, 10.8, 10.518], [9.005, 10.139, 7.174], [4.806, 10.671, 13.349], [3.269, 5.99, 1.248], [10.41, 2.162, 7.558], [4.871, 9.95, 4.278], [13.352, 10.539, 8.223], [6.949, 2.277, 8.369], [9.986, 5.893, 2.683], [11.029, 2.672, 3.383], [4.488, 2.852, 0.857], [8.919, 3.591, 0.55], [7.852, 0.342, 5.898], [4.029, 0.13, 12.558], [12.484, 10.274, 11.49]], "Si": [[6.384, 1.78, 6.398], [8.601, 1.083, 7.771], [4.42, 7.78, 0.918], [0.248, 3.815, 13.062], [5.166, 8.608, 12.816], [1.61, 8.478, 3.646], [13.631, 6.914, 1.537], [4.183, 3.242, 5.905], [10.771, 1.094, 9.4], [5.167, 5.737, 10.94], [7.796, 6.908, 8.891], [10.6, 0.717, 2.496], [10.621, 4.061, 1.769], [9.935, 7.404, 1.043], [3.483, 8.487, 5.1], [0.09, 9.823, 10.139], [6.061, 8.203, 3.99], [11.86, 12.942, 3.633], [3.257, 1.302, 0.145], [8.054, 10.519, 12.226], [2.234, 4.714, 12.118], [0.919, 10.313, 6.772], [3.963, 4.645, 13.732], [8.915, 1.456, 0.449], [0.108, 10.052, 4.564], [0.935, 1.788, 0.13], [13.592, 9.992, 13.309], [8.707, 9.373, 9.136], [6.126, 11.783, 12.009], [9.062, 8.285, 6.091]], "Te": [[13.733, 13.814, 12.977], [2.049, 0.595, 9.18], [12.64, 0.025, 5.807], [2.525, 3.711, 4.108], [5.491, 12.292, 9.673], [3.716, 13.678, 2.136], [13.326, 4.051, 8.633], [3.139, 4.53, 7.878], [10.568, 2.681, 11.337], [2.617, 8.552, 7.441], [2.261, 11.011, 10.821], [11.114, 6.482, 12.95], [0.262, 7.322, 10.006], [2.631, 12.149, 6.44]]}}, "run_times": ["melt and quench on a learned NEP in LAMMPS, and an anneal on PET-MAD-S 1.6, 6 runs (100 atoms): 1,239 to 1,644 s each on 4 vCPUs (AMD EPYC, Intel Xeon).", "r²SCAN+rVV10 relaxation in VASP, 6 runs (100 atoms): 277 to 1,078 s each on 16 vCPUs (AMD EPYC, Intel Xeon).", "r²SCAN response to a field in VASP, 4 runs (100 atoms): 996 to 2,000 s each on 16 vCPUs (AMD EPYC, Intel Xeon).", "r²SCAN+rVV10 force constants in VASP, 4 runs (100 atoms): 442 to 683 s each on 16 vCPUs (AMD EPYC, Intel Xeon).", "r²SCAN+rVV10 elastic constants in VASP, 6 runs (100 atoms): 534 to 1,507 s each on 16 vCPUs (AMD EPYC, Intel Xeon).", "HSE06 levels in VASP, 4 runs (100 atoms): 109 to 172 s each on 16 vCPUs (AMD EPYC, Intel Xeon).", "r²SCAN optical spectrum in VASP, 4 runs (100 atoms): 328 to 408 s each on 16 vCPUs (AMD EPYC, Intel Xeon)."]}